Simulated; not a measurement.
{"formula": "Ni3Rh3S8", "space_group": "R-3m", "property": "relaxed structure and formation energy", "method": {"name": "r²SCAN", "program": "dft", "known_error": "On magnetic metals in our tests, it missed measured formation enthalpies by 0.08 eV per atom and volumes by 2% on average. Its competing phases and elements may have used one too. Put on one zero, their energies agreed within 0.13 meV per atom in nine of ten, but about one magnetic run in fifty ended in another state."}, "notes": ["A learned potential took the relaxation's first steps, and DFT finished it. No distortion of lower symmetry was looked for, except any that an order of spins or orbitals brings, so the crystal may be unstable against one.", "The hull is built from a list of measured and predicted phases of these elements, in the same method. Most of those were relaxed by a learned potential and then loosely by DFT, which in a few left the potential's cell as it was.", "In our tests the cohesive energies of 22 transition metals missed by 0.4 eV per atom on average, and a compound carries its elements' errors in proportion.", "The states at the Fermi level are averaged over about 0.1 eV.", "A label such as Ni1 counts that element's sites, in the structure's order.", "The formation energy is relative to ferromagnetic fcc Ni, fcc Rh and orthorhombic S₈.", "Our list of phases has no other structure of this formula, so none was compared.", "Without a U, r²SCAN can turn an insulating sulfide or selenide with moments into a metal, as r²SCAN did GaV₄S₈ in our tests, though most such metals had no gap in HSE06 either."], "caution": "Some of these results are doubtful; see the notes after them.", "values": {"formation_energy_eV_per_atom": -0.565, "energy_above_hull_meV_per_atom": 0, "cohesive_energy_eV_per_atom": 4.42, "band_gap_eV": 0.0, "states_at_fermi_level_per_eV_per_atom": 0.5, "unenhanced_sommerfeld_coefficient_mJ_per_K2_per_mol_of_atoms": 1.17, "density_g_per_cm3": 5.5, "volume_Å3_per_atom": 15.97, "magnetic_order": "antiferromagnetic", "kind_of_order_is_decided_in_this_method": true, "net_moment_μB_per_formula_unit": 0.0, "dimensions_of_bonding": 3, "is_polar": false, "nearest_neighbours_Å": {"Ni–S": 2.19, "Rh–S": 2.35}, "neighbours": {"Ni1": "6 S at 2.33 Å [NiS₆ octahedron]", "Ni2": "4 S at 2.19 Å [NiS₄ tetrahedron]", "Rh": "6 S (2 at 2.35 and 4 at 2.36 Å) [RhS₆ octahedron, angles 86 to 94°]", "S1": "1 Ni at 2.19 Å and 3 Rh at 2.35 Å", "S2": "2 Ni at 2.19 and 2.33 Å and 2 Rh at 2.36 Å"}, "shortest_distances_of_other_pairs_Å": {"Ni–Rh": 3.4, "Rh–Rh": 3.42}, "lowest_mixture_of_other_formulas": [{"formula": "NiRh2S4", "space_group": "Fd-3m", "share_of_atoms": 0.5, "formation_energy_eV_per_atom": -0.588, "structure_is_from": "the Materials Project"}, {"formula": "Ni2RhS4", "space_group": "Imma", "share_of_atoms": 0.5, "formation_energy_eV_per_atom": -0.539, "structure_is_from": "the Materials Project"}], "energy_above_that_mixture_meV_per_atom": -1}, "structure": {"cell": {"a": 6.834, "c": 16.586}, "sites": [["Ni", "3a", 0, 0, 0], ["Ni", "6c", 0, 0, 0.3758], ["Rh", "9d", 0.5, 0, 0.5], ["S", "6c", 0, 0, 0.2438], ["S", "18h", 0.1579, 0.8421, 0.0837]], "relaxed_in": "r²SCAN", "before_relaxation": {"source": "a calculated one from the Alexandria database", "space_group": "R-3m", "cell": {"a": 6.864, "c": 16.644}, "sites": [["Ni", "3a", 0, 0, 0], ["Ni", "6c", 0, 0, 0.3754], ["Rh", "9d", 0.5, 0, 0.5], ["S", "6c", 0, 0, 0.244], ["S", "18h", 0.1579, 0.8421, 0.0831]]}}, "notes_on_the_results": {"notes": ["Through its 6 S, Ni1 shares edges with 6 Rh, and corners with 6 Ni (Ni–S–Ni 125°). Through its 4 S, Ni2 shares corners with 3 Ni (Ni–S–Ni 125°) and 9 Rh. Through its 6 S, Rh shares edges with 2 Ni and 4 Rh, and corners with 6 Ni.", "The relaxed crystal is itself among the listed phases, one from Alexandria.", "DFT often gives a metal weak moments that the real one lacks, so this one's may not be real."]}, "run_times": {"relaxation_and_ground_state": ["The learned potential PET-OMat, first guess at the structure, which DFT may not use (14 atoms): 11 s on 4 vCPUs (AMD EPYC).", "r²SCAN single point, 3 runs (14 atoms): from 9 s (6×6×6 k-mesh, light settings) to 19 s (108 k-points, spin-polarised, light settings) on 4 vCPUs (AMD EPYC), summing to 47 s.", "r²SCAN single point, 17 runs (spin-polarised): from 7 s (14 atoms, 6×6×6 k-mesh, light settings) to 46 s (28 atoms, 108 k-points, light settings) on 16 vCPUs (AMD EPYC), summing to 6.0 min.", "r²SCAN relaxation, 3 runs: from 11 s (14 atoms, 6×6×6 k-mesh, 5 steps) to 40 s (28 atoms, 108 k-points, spin-polarised, 6 steps) on 16 vCPUs (AMD EPYC), summing to 79 s.", "r²SCAN single point, 4 runs (108 k-points, spin-polarised, light settings): from 37 s to 2.4 min (both of those: 28 atoms) on 16 vCPUs (AMD EPYC), summing to 5.7 min.", "r²SCAN single point (14 atoms, 50 k-points, spin-polarised): 53 s on 4 vCPUs (AMD EPYC).", "r²SCAN single point with band energies (28 atoms, 242 k-points, bands at 68 k-points, spin-polarised): 58 s on 16 vCPUs (AMD EPYC).", "Together these used 3.9 vCPU-hours."]}}